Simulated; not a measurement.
{"formula": "La3CuO6", "space_group": "P2/m", "property": "lattice thermal conductivity", "of": {"temperature_K": 300}, "method": {"name": "the phonons' Boltzmann equation with three-phonon, four-phonon and isotope scattering, and wave-like tunnelling between branches, on forces from r²SCAN", "program": "The DFT code, phono3py 4.13 and FourPhonon 1.3, with our own scripts for the force constants", "known_error": "In our test of r²SCAN near 300 K on 44 crystals that are bonded in three dimensions, it lay typically 13% above single crystals' measured values and 50% above polycrystals', and one in ten was off by a factor of 2."}, "notes": ["The crystal is taken as perfectly ordered, and any mixing of its elements on one kind of site, as in a solid solution, would usually lower the conductivity, and greatly if their masses differ widely.", "The conductivity is a mean over directions, for the perfect lattice as it is at 0 K, whether or not that survives to this temperature.", "The force constants were fitted to the forces in 142 randomly displaced supercells, with Born charges found by perturbation theory with r²SCAN.", "The strongest bonds set the cubic forces' share, which says little of a loosely held atom.", "The carriers' medians are weighted by the heat that each mode carries, and that of the free path needn't be the product of the other two. These medians follow whichever modes still carry the heat, so more scattering can raise them.", "Branches are counted from the lowest at each wavevector.", "The phonons' mesh has 1,053 wavevectors, and a listed mode's share of the heat is that of all its equivalent wavevectors together. The modes nearest Γ also stand for the longer waves that the mesh misses, so their shares, and those of the lowest frequencies, depend on the mesh.", "Tunnelling between branches is in the conductivity, and is left out of the shares of the heat and of the medians.", "The grains' walls are taken to scatter every phonon. The values by axis within one grain have the bulk crystal's tunnelling.", "An element's sites are numbered in the order in which the structure lists them.", "Wavevectors q are in the reciprocal axes of the conventional cell.", "The remaining notes are on the crystal's structure and ground state.", "In our tests on oxides and fluorides of Cu or Ag that is beyond divalent, the gap in r²SCAN was typically 45 to 65% narrower than HSE06's, which may itself be too wide."], "structure": {"cell": {"a": 3.983, "b": 5.605, "c": 6.849, "beta": 103.64}, "sites": [["La", "1a", 0, 0, 0], ["La", "2n", 0.3857, 0.5, 0.7191], ["Cu", "1c", 0, 0, 0.5], ["O", "2j", 0.5, 0.2546, 0], ["O", "4o", 0.1296, 0.237, 0.3439]], "relaxed_in": "r²SCAN", "starting_structure": "a calculated one, made by putting other elements into a structure from the Materials Project or the Crystallography Open Database and relaxing it with the learned potential PET-OMat"}, "values": {"conductivity_W_per_m_K": 6.0, "conductivity_by_axis_W_per_m_K": {"a": 6.4, "b": 6.3, "c": 5.5}, "principal_conductivities_W_per_m_K": [5.3, 6.3, 6.5], "isotopically_pure_conductivity_W_per_m_K": 6.0, "conductivity_in_100_nm_grains_W_per_m_K": 4.0, "conductivity_by_axis_within_one_100_nm_grain_W_per_m_K": {"a": 4.2, "b": 4.2, "c": 3.7}, "frequency_below_which_heat_is_carried_in_100_nm_grains_cm-1": {"50%": 83, "90%": 330}, "percent_of_heat_by_the_lowest_three_branches_in_100_nm_grains": 56, "lattice_thermal_diffusivity_mm2_per_s": 2.6, "isochoric_heat_capacity_MJ_per_m3_K": 2.31, "heat_carriers": {"median_free_path_nm": 33, "median_speed_km_per_s": 2.9, "median_lifetime_ps": 10, "percent_of_heat_capacity_that_carries_half_the_heat": 0.8}, "frequency_below_which_heat_is_carried_cm-1": {"50%": 56, "90%": 248}, "percent_of_heat_by_frequency_cm-1": {"0 to 50": 45, "50 to 100": 28, "100 to 150": 11, "150 to 200": 4, "200 to 250": 2, "250 to 300": 2, "300 to 350": 2, "350 to 400": 1, "over 400": 5}, "percent_of_heat_by_branch": {"1": 17, "2": 32, "3": 22, "4": 5, "5": 5, "6": 2, "7 to 30": 18}, "modes_that_carry_the_most_heat": [{"branch": 3, "at": "q = (0, 1/9, 0)", "equivalent_wavevectors": 2, "frequency_cm-1": 43, "speed_km_per_s": 6.4, "lifetime_ps": 53, "percent_of_heat": 4.1}, {"branch": 2, "at": "q = (0, 0, 1/9)", "equivalent_wavevectors": 2, "frequency_cm-1": 19, "speed_km_per_s": 3.5, "lifetime_ps": 190, "percent_of_heat": 3.4}, {"branch": 2, "at": "q = (1/13, 1/9, 0)", "equivalent_wavevectors": 4, "frequency_cm-1": 31, "speed_km_per_s": 3.3, "lifetime_ps": 92, "percent_of_heat": 2.9}, {"branch": 3, "at": "q = (1/13, 0, 0)", "equivalent_wavevectors": 2, "frequency_cm-1": 36, "speed_km_per_s": 5.3, "lifetime_ps": 54, "percent_of_heat": 2.7}, {"branch": 2, "at": "q = (1/13, 0, 0)", "equivalent_wavevectors": 2, "frequency_cm-1": 20, "speed_km_per_s": 3.6, "lifetime_ps": 93, "percent_of_heat": 2.1}, {"branch": 3, "at": "q = (1/13, 0, −1/9)", "equivalent_wavevectors": 2, "frequency_cm-1": 47, "speed_km_per_s": 6.1, "lifetime_ps": 30, "percent_of_heat": 1.9}, {"branch": 2, "at": "q = (1/13, 1/9, −1/9)", "equivalent_wavevectors": 4, "frequency_cm-1": 38, "speed_km_per_s": 3.6, "lifetime_ps": 47, "percent_of_heat": 1.8}, {"branch": 2, "at": "q = (0, 1/9, 1/9)", "equivalent_wavevectors": 4, "frequency_cm-1": 30, "speed_km_per_s": 4.1, "lifetime_ps": 33, "percent_of_heat": 1.7}], "heat_capacity_weighted_anharmonic_linewidth_percent_of_frequency": 2.2, "cubic_forces_at_classical_thermal_displacements_percent_of_harmonic": 15, "four_phonon_percent_of_heat_carrying_phonons_scattering": 6, "tunnelling_percent_of_conductivity": 5}, "ground_state": {"method": "r²SCAN", "program": "dft", "energy_above_hull_meV_per_atom": 2, "magnetic_order": "none"}, "notes_on_the_results": {"notes": ["The direction of the lowest principal value lies 13° from the normal to a and b.", "The conductivity would be 6% higher without four-phonon scattering, and unchanged in the relaxation-time approximation.", "Our own correction for the longest sound waves, which phono3py's mesh samples poorly, gives 13% of the conductivity.", "Tunnelling isn't calculated again for the mean values without four-phonon scattering, with one isotope of each element and in grains, but is held at 0.32 W/(m K).", "By the fitted force constants, the lowest optical mode at Γ is 85 cm⁻¹, moving the atoms mostly along b, with 76% of its kinetic energy on La (76% on La2) and 24% on O (22% on O2); and the lowest mode of the waves that double the cell, at q = (0, 0, 1/2), is 39 cm⁻¹, moving the atoms mostly along b, with 86% of its kinetic energy on La (61% on La2 and 25% on La1) and 14% on O. Under 40 cm⁻¹ the fit can be off by tens of cm⁻¹, and can hide a weak instability.", "A separate calculation of its harmonic spectrum, by frozen waves, found no imaginary mode at its own wavevectors.", "The remaining notes are on the crystal's structure and ground state.", "The crystal's relaxation began in space group P-1 with 10 atoms in the primitive cell, and ended within 0.03 Å of the higher symmetry of space group P2/m."]}, "run_times": {"this_property": ["Drawing of randomly displaced supercells: 2 s on 4 vCPUs (AMD EPYC).", "r²SCAN single point, 94 runs: from 9 s (40 atoms, 12 k-points) to 30 s (50 atoms, 3×3×3 k-mesh) on 16 vCPUs (AMD EPYC), summing to 21 min.", "r²SCAN single point, 52 runs: from 16 s (30 atoms, 12 k-points) to 43 s (30 atoms, 18 k-points) on 4 vCPUs (AMD EPYC), summing to 22 min.", "r²SCAN DFPT permittivity and Born charges with their ground state (10 atoms, 144 k-points, further k-points of its own for the field's response): 24 s on 16 vCPUs (AMD EPYC).", "phono3py and FourPhonon, phonon Boltzmann transport with three-phonon scattering and randomly sampled four-phonon processes, after a fit of force constants to given forces (10 atoms, 1,053 three-phonon q-points): 5.7 min on 16 vCPUs (Intel Xeon).", "Together these used 8.8 vCPU-hours."]}}